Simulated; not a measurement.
{"formula": "Cs3Ag2HgF9", "space_group": "P-3m1", "property": "orbital make-up of the electronic states", "method": {"name": "r²SCAN, with Löwdin's projections of the states", "program": "our DFT code", "known_error": "In our tests on 61 crystals, our DFT code and VASP agreed within 0.05 eV on a centre and 1 point on a share nine times in ten, but another choice of orbitals often changes a share by 10 to 60% of itself, and typically moves a centre by 0.1 eV, or by 0.3 for an early metal's d and 0.7 for a metal's p."}, "notes": ["Our DFT code projects the states on free atoms' orbitals, made orthogonal by Löwdin's method, and our own script averages over energy, so counts and shares are approximate.", "A shell's centre is the mean energy of the middle 80% of its filled states, over all its element's atoms, and its marks are the means around their 10% and 90% points. Its count includes its share of the bonds, so a formally empty shell has one too.", "What a shell has below the lowest energy that is counted, as in the 2s bands of N, O and F, is left out, so its count can be short.", "Energies are from the Fermi level, and states are counted down to −12 eV, or −17 for Cs 5p and Hg 5d. A shell may have gaps between its marks, so its centre is a mean and needn't be a level. Weight in a distant band can pull a mark far out, and the centre too.", "Densities of states are of both spins, and are converged to about 5%, except beside narrow peaks and in dips. Those at the Fermi level are averaged over about 0.1 eV, so beside a steep edge they take in its tail.", "The empty d shell of Cs isn't projected on, though those of Ca, Sr and Ba are. So the other atoms' figures take in part of that weight, and can read up to about a fifth higher than they would beside one of those three.", "The rest of the states lies in shells that aren't named, such as most elements' outer s, or in no orbital, as between the atoms. Most metals' empty p shells aren't projected on, so their neighbours' counts and shares take in part of that weight.", "These states are calculated without spin–orbit coupling, which would split Cs 5p and Hg 5d.", "The remaining notes are on the crystal's structure and ground state.", "Without a U, r²SCAN can turn an insulating oxide or halide with moments into a metal.", "r²SCAN can give a metal moments that are too large, or that the real one lacks, and can choose the wrong order."], "caution": "The crystal's structure or ground state is in some doubt; see the notes after the results.", "structure": {"cell": {"a": 6.329, "c": 7.761}, "sites": [["Cs", "1a", 0, 0, 0], ["Cs", "2d", "1/3", "2/3", 0.334], ["Ag", "2d", "1/3", "2/3", 0.8407], ["Hg", "1b", 0, 0, 0.5], ["F", "3e", 0.5, 0, 0], ["F", "6i", 0.1689, 0.8311, 0.6719]], "relaxed_in": "r²SCAN", "starting_structure": "a calculated one from the Alexandria database"}, "values": {"filled_shells": {"Cs 5p": {"electrons_per_atom": 6.0, "centre_eV": -6.39, "lower_mark_eV": -6.8, "upper_mark_eV": -4.7}, "Ag 4d": {"electrons_per_atom": 9.4, "centre_eV": -2.72, "lower_mark_eV": -5.0, "upper_mark_eV": -1.0}, "Hg 5d": {"electrons_per_atom": 9.9, "centre_eV": -5.1, "lower_mark_eV": -6.4, "upper_mark_eV": -2.3}, "F 2p": {"electrons_per_atom": 5.7, "centre_eV": -3.3, "lower_mark_eV": -5.6, "upper_mark_eV": -1.9}}, "states_at_the_fermi_level_per_eV_per_atom": 0.081, "mean_states_per_eV_per_atom_in_ranges_from_the_fermi_level": {"−1.5 to 0 eV": 0.25, "−0.3 to 0 eV": 0.19, "0 to 0.3 eV": 0.19, "0 to 1.5 eV": 0.089}, "shares_at_the_fermi_level_percent": {"Ag 4d": 51, "F 2p": 42, "Hg 5d": 4, "the rest": 4}, "states_at_the_fermi_level_per_eV_per_atom_of_its_element": {"Ag 4d": 0.31, "Hg 5d": 0.044, "F 2p": 0.056}}, "ground_state": {"method": "r²SCAN", "program": "our DFT code", "energy_above_hull_meV_per_atom": 14, "magnetic_order": "antiferromagnetic"}, "notes_on_the_results": {"notes": ["Within 1.5 eV of the Fermi level the density of states, per eV and atom and averaged over about 0.1 eV, is highest (0.33) at −0.90 eV. Within 1.5 eV of the Fermi level it is lowest (0.000) at the upper end of that range.", "The remaining notes are on the crystal's structure and ground state.", "In its magnetic order, a distortion strains the crystal by up to 0.8% and shifts atoms by up to 0.04 Å, which is averaged out in the structure that is given."]}, "run_times": {"this_property": ["Our DFT code, r²SCAN single point with density of states (30 atoms, 120 k-points, 594-point k-mesh for the density of states, spin-polarised): 5.3 min on 16 vCPUs (Intel Xeon)."]}}